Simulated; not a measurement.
{"formula": "GaAl3N4", "space_group": "Pm", "property": "point defect", "of": {"defect": "N vacancy", "site": ["N", "1a", 0.8761, 0, 0.3403]}, "method": {"name": "HSE06 supercell at one k-point, with the atoms held where r²SCAN left them after a search in PBEsol, and corrected for its size", "program": "VASP 6.6.1, with our DFT code for the band gap and the permittivities, and pydefect 0.10.1 for the correction", "known_error": "Seven anion vacancies' levels were 0.5 eV from measured ones on average."}, "notes": ["VASP then ran HSE06 on six of the defect's structures and on the perfect cell, with the atoms held. Those are the states that were stable in r²SCAN or might become so, and the hybrid hasn't tested any other charge. The valence-band top is the perfect cell's highest level, moved by r²SCAN's step from its k-point to the true top, and the gap of 4.9 eV is HSE06's by our DFT code.", "The remaining notes are on the crystal's structure and ground state.", "The gap in r²SCAN is typically 20 to 30% too narrow, by our tests."], "caution": "Some of these results are doubtful; see the notes after them.", "values": {"host_band_gap_eV": 4.93, "stable_charges": [3, 2, 1, 0, -1], "further_charges_may_be_stable": true, "transition_levels": [{"charges": "+3/+2", "above_valence_band_eV": 0.68, "below_conduction_band_eV": 4.25}, {"charges": "+2/+1", "above_valence_band_eV": 0.75, "below_conduction_band_eV": 4.18}, {"charges": "+1/0", "above_valence_band_eV": 3.94, "below_conduction_band_eV": 0.99}, {"charges": "0/-1", "above_valence_band_eV": 4.37, "below_conduction_band_eV": 0.56}]}, "structure": {"cell": {"a": 5.038, "b": 3.125, "c": 5.411, "beta": 90.04}, "sites": [["Ga", "1a", 0, 0, 0], ["Al", "1a", 0.4985, 0, 0.3346], ["Al", "1b", 0.4988, 0.5, 0.8313], ["Al", "1b", 0.9992, 0.5, 0.4989], ["N", "1a", 0.3888, 0, 0.9999], ["N", "1a", 0.8761, 0, 0.3403], ["N", "1b", 0.3768, 0.5, 0.4991], ["N", "1b", 0.8741, 0.5, 0.8255]], "relaxed_in": "r²SCAN", "starting_structure": "a calculated one from the Materials Project"}, "ground_state": {"method": "r²SCAN", "program": "our DFT code", "energy_above_hull_meV_per_atom": 4, "magnetic_order": "none"}, "notes_on_the_results": {"notes": ["Charges from +3 to −3 were calculated, in a supercell of 64 atoms whose images lie 9.7 Å apart. There, at one mean-value k-point, away from Γ, VASP relaxed 21 defect structures with PBEsol, and then, with r²SCAN, the best at each charge that the defect held. A relaxation stops, often at its first step in the second functional, once it is predicted to gain under 4 meV more in the first or 8 meV in the second, and that gain is counted. One that runs out of steps may have up to 50 meV left. The size correction (after Kumagai and Oba) uses a static permittivity of 8.1 to 9.4 by axis. Of three sites it is on the one that is lowest at a charge of +3, by 0.18 and 0.30 eV in PBEsol. Its other charges were started only there, and on another site its levels may differ. Of the four sites that N has, only three were calculated.", "As the Fermi level rises through the gap, the defect's charge seems to go from +3 to +2, then +1, then 0, then −1. (+3/+2) lies 0.68 eV above the valence-band top and 4.25 eV below the conduction-band bottom. (+2/+1) lies 0.75 eV above the valence-band top and 4.18 eV below the conduction-band bottom. (+1/0) lies 3.94 eV above the valence-band top and 0.99 eV below the conduction-band bottom. (0/−1) lies 4.37 eV above the valence-band top and 0.56 eV below the conduction-band bottom.", "Counting from the valence-band top, the study from r²SCAN's energies, in the same gap, has (+3/+2) at 0.66 eV; (+2/+1) at 0.82 eV; (+1/0) at 3.90 eV; (0/−1) at 4.47 eV.", "At a charge of +3, its 3 nearest Al (at first 1.89 Å away) move about 0.5 Å outwards, and its nearest Ga (at first 1.94 Å away) moves about 0.4 Å outwards. At a charge of +2, with one unpaired electron and 32% of the atoms' spin on one Ga and one N, its 3 nearest Al (at first 1.89 Å away) move by 0.2 to 0.5 Å outwards, and its nearest Ga (at first 1.94 Å away) moves about 0.1 Å outwards. At a charge of +1, its 3 nearest Al (at first 1.89 Å away) move about 0.1 Å outwards, and its nearest Ga (at first 1.94 Å away) moves about 0.1 Å inwards. At a charge of 0, with one unpaired electron and 31% of the atoms' spin on one Ga, its 3 nearest Al (at first 1.89 Å away) move by under 0.05 Å on average, and its nearest Ga (at first 1.94 Å away) moves about 0.1 Å inwards. At a charge of −1, its 3 nearest Al (at first 1.89 Å away) move about 0.1 Å inwards, and its nearest Ga (at first 1.94 Å away) moves about 0.1 Å inwards.", "The study in r²SCAN has these doubts, which the hybrid hasn't tested. A separate search, for the crystal's neutral vacancies, which our DFT code relaxed from a learned potential's guesses, found this defect lower, with a formation energy at the valence-band top of 3.90 eV at a charge of 0, though perhaps on another site. So a stable charge or a level may be missing or wrong here.", "The charge +2 is stable by only 0.03 eV, which is within this method's error, so it may not be stable at all. HSE06 often makes so wide a gap too narrow, by a few tenths of an eV or, in the widest, by over 2 eV, so levels may lie further from one edge or both than is given, and one just inside the true gap may be missed.", "Another form of this crystal is 3 meV per atom lower, so this one may be unstable to a distortion that this supercell can't hold."]}, "run_times": {"this_property": ["Our DFT code, r²SCAN single point (8 atoms, 108 k-points): 5 s on 4 vCPUs (AMD EPYC 9R45).", "Our DFT code, HSE06 single point with band energies (8 atoms, 72 k-points, bands at 2 k-points): 32 s on 16 vCPUs (Intel Xeon).", "Our DFT code, r²SCAN single point with band energies (8 atoms, 216 k-points, bands at 4 k-points): 9 s on 4 vCPUs (Intel Xeon Platinum 8375C).", "Our DFT code, r²SCAN DFPT Γ-point phonons, permittivity and Born charges with their ground state (8 atoms, 108 k-points, further k-points of its own for the field's response): 11 s on 16 vCPUs (Intel Xeon).", "pydefect, finite-size charge corrections, 29 runs: 2 s each on 4 vCPUs, summing to 58 s.", "Its runs, timed or not, include those on the perfect crystal, and the semilocal search for the defect's structures."]}}